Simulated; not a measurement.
{"formula": "YbF2", "space_group": "P4_2/mnm", "property": "orbital make-up of the electronic states", "method": {"name": "r²SCAN, with Löwdin's projections of the states", "program": "our DFT code", "known_error": "In our tests on 61 crystals, our DFT code and VASP agreed within 0.05 eV on a centre and 1 point on a share nine times in ten, but another choice of orbitals often changes a share by 10 to 60% of itself, and typically moves a centre by 0.1 eV, or by 0.3 for an early metal's d and 0.7 for a metal's p."}, "notes": ["Our DFT code projects the states on free atoms' orbitals, made orthogonal by Löwdin's method, and our own script averages over energy, so counts and shares are approximate.", "A shell's centre is the mean energy of the middle 80% of its filled states, over all its element's atoms, and its marks are the means around their 10% and 90% points. Its count includes its share of the bonds, so a formally empty shell has one too.", "What a shell has below the lowest energy that is counted, as in the 2s bands of N, O and F, is left out, so its count can be short.", "Energies are from the Fermi level, and states are counted down to −12 eV. A shell may have gaps between its marks, so its centre is a mean and needn't be a level. Weight in a distant band can pull a mark far out, and the centre too.", "Densities of states are of both spins, and are converged to about 5%, except beside narrow peaks and in dips. Those at the Fermi level are averaged over about 0.1 eV, so beside a steep edge they take in its tail.", "The rest of the states lies in shells that aren't named, such as most elements' outer s, or in no orbital, as between the atoms. Most metals' empty p shells aren't projected on, so their neighbours' counts and shares take in part of that weight.", "The d shell of Yb is wide enough to take in part of the neighbours' states, so its weight in the filled states and at the Fermi level can be too high.", "These states are calculated without spin–orbit coupling, which would split Yb 4f.", "The remaining notes are on the crystal's structure and ground state.", "r²SCAN binds trivalent Yb too weakly, by about 0.6 eV for each Yb atom beyond its usual error, and divalent YbCl₂ by 0.4, in our tests against measurement.", "r²SCAN can give a metal moments that are too large, or that the real one lacks, and can choose the wrong order."], "caution": "The crystal's structure or ground state is in some doubt; see the notes after the results.", "values": {"filled_shells": {"Yb 5d": {"electrons_per_atom": 0.6, "centre_eV": -8.85, "lower_mark_eV": -9.4, "upper_mark_eV": -6.8}, "Yb 4f": {"electrons_per_atom": 13.9, "centre_eV": -0.21, "lower_mark_eV": -0.3, "upper_mark_eV": -0.1}, "F 2p": {"electrons_per_atom": 5.6, "centre_eV": -8.53, "lower_mark_eV": -9.3, "upper_mark_eV": -8.0}}, "states_at_the_fermi_level_per_eV_per_atom": null, "mean_states_per_eV_per_atom_in_ranges_from_the_fermi_level": {"−1.5 to 0 eV": 3.11, "−0.3 to 0 eV": 14.71, "0 to 0.3 eV": 0.14, "0 to 1.5 eV": 0.11}, "shares_at_the_fermi_level_percent": {"Yb 4f": 97, "F 2p": 1, "the rest": 1}, "states_at_the_fermi_level_per_eV_per_atom_of_its_element": null}, "structure": {"cell": {"a": 5.262, "c": 3.657}, "sites": [["Yb", "2a", 0, 0, 0], ["F", "4f", 0.3082, 0.3082, 0]], "relaxed_in": "r²SCAN", "starting_structure": "a calculated one from the Alexandria database"}, "ground_state": {"method": "r²SCAN", "program": "our DFT code", "energy_above_hull_meV_per_atom": 102, "magnetic_order": "ferromagnetic", "kind_of_order_is_decided_in_this_method": false}, "notes_on_the_results": {"notes": ["No value is given for the states at the Fermi level, since the states vary too steeply with energy there for an average to describe them.", "Within 1.5 eV of the Fermi level the density of states, per eV and atom and averaged over about 0.1 eV, is highest (18.89) at −0.20 eV. It stays above half of that from −0.33 to −0.12 eV. Unaveraged, it is under 0.002, as in a gap or a very light band, from about −7.70 to −0.80 eV.", "The remaining notes are on the crystal's structure and ground state.", "The crystal lies 102 meV per atom above another structure of this formula, one built by analogy with a form of CaF₂, in space group Fm-3m.", "The magnetic order is undecided, since no order with opposed spins was tried.", "r²SCAN puts ytterbium's filled 4f states too high, which often closes a gap, and then makes its magnetic order unreliable. In that functional the crystal's electrons nearly fill whole bands, so the real one may well be a semiconductor.", "Its moment on Yb probably comes from its 4f states lying too high, since divalent Yb has none."]}, "run_times": {"this_property": ["Our DFT code, r²SCAN single point with density of states (6 atoms, 490 k-points, 3,042-point k-mesh for the density of states, spin-polarised): 25 s on 16 vCPUs (AMD EPYC)."]}}